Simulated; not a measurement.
{"formula": "Ca4CoNi2C5", "space_group": "C2/m", "property": "electric field gradients and quadrupole couplings", "method": {"name": "r²SCAN", "program": "our DFT code", "known_error": "In our tests on 74 crystals, none a known magnet or with a U, 83 quadrupole couplings lay typically 10% from the measured ones, but small ones can be far off, and in four salts with nearly degenerate d orbitals Fe's Mössbauer splittings were mostly 1.6 to 3 times too large."}, "notes": ["The gradients are for atoms at rest. Vzz is the tensor's principal value of largest size. A coupling is the size of eQVzz/h, for the isotope's tabulated quadrupole moment Q (Stone, IAEA, INDC(NDS)-0833, 2021). A site's number counts its element's sites in the structure's order.", "The gradient at Ni is less sure than the known error says. In our repeats of gradients over 0.3 × 10²¹ V/m² that passed our other checks, our DFT code's and VASP's sizes differed by over a quarter at 17 of 48 sites of Ni and 12 of 44 of Ir, against 4% of all others.", "The gradients are those of the magnetic state, whose order, uneven filling of the orbitals or slight distortion can give a site a gradient or an asymmetry that the structure's symmetry forbids. Where it makes a site's atoms differ, the largest is given. An NQR line leaves out the hyperfine field of that order, which would split it.", "The remaining notes are on the crystal's structure and ground state.", "r²SCAN puts the magnetic metals Cr, Fe and Co too low in energy beside many of their compounds, so one that has been made can seem unstable, most of all where that element is among its competing phases.", "In an intermetallic compound, boride, carbide or silicide of a transition metal, the gap in r²SCAN can be too wide as well as too narrow.", "r²SCAN can choose the wrong magnetic order, or give one to a crystal that really has none."], "caution": "Some of these results are doubtful; see the notes after them.", "structure": {"cell": {"a": 11.069, "b": 3.768, "c": 9.736, "beta": 112.78}, "sites": [["Ca", "4i", 0.0999, 0, 0.3977], ["Ca", "4i", 0.2542, 0, 0.8361], ["Co", "2a", 0, 0, 0], ["Ni", "4i", 0.4581, 0, 0.1632], ["C", "2b", 0, 0.5, 0], ["C", "4i", 0.3269, 0, 0.3883], ["C", "4i", 0.3977, 0, 0.3094]], "relaxed_in": "r²SCAN", "starting_structure": "a calculated one, made by putting other elements into a structure from the Materials Project or the Crystallography Open Database and relaxing it with the learned potential PET-OMat"}, "values": {"sites": {"Ca1": {"Vzz_1e21_V_per_m2": 2.53, "asymmetry": 0.83, "isotope": "43Ca", "quadrupole_coupling_size_MHz": 2.49, "highest_NQR_line_MHz": 0.495}, "Ca2": {"Vzz_1e21_V_per_m2": -3.57, "asymmetry": 0.29, "isotope": "43Ca", "quadrupole_coupling_size_MHz": 3.52, "highest_NQR_line_MHz": 0.747}, "Co": {"Vzz_1e21_V_per_m2": 11.9, "asymmetry": 0.37, "Vzz_axis": "at 90° to its shortest bond (to C)", "isotope": "59Co", "quadrupole_coupling_size_MHz": 120, "highest_NQR_line_MHz": 25.4}, "Ni": {"Vzz_1e21_V_per_m2": 8.77, "asymmetry": 0.29, "isotope": "61Ni", "quadrupole_coupling_size_MHz": 34.3, "highest_NQR_line_MHz": 17.4}, "C1": {"Vzz_1e21_V_per_m2": 3.17, "asymmetry": 0.22}, "C2": {"Vzz_1e21_V_per_m2": -4.45, "asymmetry": 0.08}, "C3": {"Vzz_1e21_V_per_m2": -5.39, "asymmetry": 0.02}}}, "ground_state": {"method": "r²SCAN", "program": "our DFT code", "energy_above_hull_meV_per_atom": 12, "magnetic_order": "antiferromagnetic"}, "notes_on_the_results": {"notes": ["By Löwdin's projections, Co's d orbitals hold 7.71 electrons, and dxy + dx²−y² − (dxz + dyz)/2 − dz² is −0.11, with z along the axis of Vzz. These counts move charge from anions to cations, so they compare only between sites with like neighbours, and to about 0.03 electron. A positive imbalance makes Vzz more positive, but uneven p orbitals, which aren't counted, often outweigh it.", "Where the asymmetry is near 1, Vzz's sign and axis say little."]}, "run_times": {"this_property": ["Our DFT code, r²SCAN single point with electric field gradients (24 atoms, 120 k-points, spin-polarised): 74 s on 16 vCPUs (AMD EPYC).", "Our DFT code, r²SCAN single point (24 atoms, 120 k-points, spin-polarised): 85 s on 16 vCPUs (AMD EPYC).", "Together these used 42 vCPU-minutes."]}}